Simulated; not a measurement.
{"formula": "Ag2Zn2Ga5", "space_group": "P-1", "property": "optical response and colour of a metal", "method": {"name": "r²SCAN", "program": "dft", "known_error": "In our tests on 21 metals, its reflectance near 633 nm missed the measured one by 4 percentage points in the median, but by 19 to 28 in copper, TiN and AuAl₂, and in an earlier test by 38 in VN."}, "notes": ["The spectrum is that of independent particles, without local fields or spin–orbit coupling. The free electrons' damping isn't calculated, but taken as 0.1 eV. The transitions between bands are smeared by 0.1 eV, and their lifetimes, which would smooth peaks and dips, are left out.", "A reflectance is a flat surface's at normal incidence, and the colour is that of its mirror reflection in daylight. They and ε are means over polarisations. The film is free-standing and has that mean ε, and the sunlight is AM1.5G. The sphere is far smaller than the wavelength, and a value for a range is a mean over photon energy.", "r²SCAN puts the filled d bands of Ag too high, so any transitions from them begin too low, in a true metal by some tenths of an eV.", "The lowest plasmon is taken as the first energy at which ε₁ rises through zero with an ε₂ under 2, or under 5 if that zero is sharp. The strongest peak of energy loss can lie far higher. Over 8 eV ε₁ often grazes zero, so the plasmon can be many eV wide, and another zero could have counted. Its energy hasn't been tested against measurement."], "caution": "The crystal's structure or ground state is in some doubt; see the notes after the results.", "structure": {"cell": {"a": 4.531, "b": 6.077, "c": 5.971, "alpha": 87.48, "beta": 71.83, "gamma": 92.04}, "sites": [["Ag", "2i", 0.3325, 0.6639, 0.6682], ["Zn", "2i", 0.4236, 0.9486, 0.27], ["Ga", "1a", 0, 0, 0], ["Ga", "2i", 0.0815, 0.2776, 0.595], ["Ga", "2i", 0.2543, 0.3731, 0.0809]], "relaxed_in": "r²SCAN", "starting_structure": "a calculated one from the Alexandria database"}, "values": {"unscreened_plasma_energy_of_free_electrons_eV": 6.7, "least_unscreened_plasma_energy_over_polarisations_eV": 5.1, "polarisation_of_plasmon_and_onset": "in the direction in which the crystal conducts best", "lowest_plasmon_eV": 12.54, "interband_onset_eV": null, "reflectance_percent": {"450 nm": 77, "550 nm": 76, "633 nm": 75, "650 nm": 75}, "permittivity_at_633_nm": {"ε1": -21, "ε2": 35}, "interband_ε2": {"0.5 eV": 117, "0.75 eV": 66, "1 eV": 50, "1.25 eV": 44, "1.5 eV": 43, "2 eV": 34, "3 eV": 13, "5 eV": 2.9}, "plasmonic_quality_−ε1/ε2_at_633_nm": 0.6, "colour_CIELAB": {"L*": 90, "a*": 0, "b*": -1, "C*": 1}, "sunlight_absorbed_by_an_opaque_piece_percent": 23, "daylight_through_a_10_nm_film_percent": 11, "width_of_hyperbolic_range_eV": 0.0, "absorption_of_a_small_sphere_in_water_um2_per_um3": {"400 to 700 nm": 7.2, "700 to 1350 nm": 2.4}, "mean_interband_ε2_from_800_to_2500_nm": 58}, "ground_state": {"method": "r²SCAN", "program": "dft", "energy_above_hull_meV_per_atom": 89, "magnetic_order": "none"}, "notes_on_the_results": {"notes": ["The free electrons' plasma energy is 6.70 eV (8.0 at 38° from c, 6.7 at 44° from b and 5.1 at 37° from a). The plasmon is given for light polarised in the direction in which the crystal conducts best. With the transitions between bands, the lowest plasmon lies at 12.54 eV, where that polarisation's ε₁ rises through zero and ε₂, with the free electrons' part, is 0.66.", "For light polarised in the direction in which the crystal conducts best, the ε₂ of the transitions between bands is already over 1 at 0.3 eV, the lowest energy that is looked at, so no onset is given. A clear window, in which it stays under 1 just above the plasmon, is looked for only where the plasmon lies under 5 eV.", "At 633 nm, by axis, ε is −33 + 26i at 31° from c, −21 + 32i at 32° from b and −9.3 + 48i at 25° from a. Depending on the polarisation, the reflectance runs from 70 to 82%, a contrast of 12 points.", "The absorption of a small sphere of it in water has no strong, clear peak between 0.5 and 5 eV, but rises to 104 μm² per μm³ by 5 eV. The sphere's plasmon needs ε₁ near −3.5 and a small ε₂.", "From 0.98 eV to 1.70 eV, ε₁ is negative for one polarisation and positive for another. But to count as hyperbolic it has to be larger in size than ε₂ in both, and no such range is 0.05 eV wide. Within that stretch it comes nearest at 1.28 eV, where ε is −52 + 44i at 26° from c and 9.7 + 49i at 33° from a.", "The remaining notes are on the crystal's structure and ground state.", "The crystal's relaxation moved far from the starting structure."]}, "run_times": {"this_property": ["r²SCAN single point with independent-particle optics (9 atoms, 384 k-points, 192-point k-mesh for the optics, 112 bands, k·p interpolation between the k-points): 41 s on 16 vCPUs (AMD EPYC)."]}}